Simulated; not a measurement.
{"formula": "Ru3Sn7", "space_group": "Im-3m", "property": "relaxed structure and ground state", "method": {"name": "vdW-DF3-opt2", "program": "VASP 6.6.1", "in_general": "The crystal is relaxed with density functional theory in VASP, a plane-wave PAW code, using vdW-DF3-opt2, a nonlocal van der Waals functional, with spin. DFT starts from a learned potential's guess (PET-MAD or PET-OMat) where that lies near the starting structure, and from the starting structure too where the guess goes far. A few collinear magnetic orders are tried wherever a moment survives, and the relaxation keeps the starting symmetry unless such an order lowers it. All this is at 0 K, for perfectly ordered crystals, without zero-point energy, spin–orbit coupling or a Hubbard U. VASP gives the energies, forces and stresses, and our own optimiser moves the atoms and the cell, with the stress corrected for the finite cutoff."}, "structure": {"cell": {"a": 9.413}, "sites": [["Ru", "12e", 0.345, 0, 0], ["Sn", "12d", 0.25, 0, 0.5], ["Sn", "16f", 0.1608, 0.1608, 0.1608]], "relaxed_in": "vdW-DF3-opt2", "starting_structure": "a measured one from the Crystallography Open Database", "before_relaxation": {"space_group": "Im-3m", "cell": {"a": 9.353}, "sites": [["Ru", "12e", 0.3451, 0, 0], ["Sn", "12d", 0.25, 0, 0.5], ["Sn", "16f", 0.1611, 0.1611, 0.1611]]}}, "values": {"volume_Å3_per_atom": 20.85, "density_g_per_cm3": 9.03, "formation_energy_eV_per_atom": -0.187, "band_gap_eV": 0.0, "magnetic_order": "none"}, "measured": ["Measured at an unlisted temperature: a = 9.353 Å (Eriksson and Lanner, Acta Crystallographica E, 2001; COD 2200583). The relaxed volume is 1.9% larger. In the measured cell, the relaxed fractional coordinates put every atom within 0.01 Å of its measured place."], "notes_on_the_results": {"notes": ["Relaxed Ru₃Sn₇: space group Im-3m, 20 atoms in the primitive cell, 20.85 Å³ per atom, 9.03 g/cm³", "Neighbours: Ru has 8 Sn (4 at 2.75 and 4 at 2.77 Å) and 1 Ru at 2.92 Å. Sn1 has 4 Ru at 2.77 Å and 4 Sn at 3.33 Å. Sn2 has 3 Ru at 2.75 Å and 4 Sn (1 at 2.91 and 3 at 3.03 Å).", "Formation energy: −0.187 eV per atom, from hcp Ru (space group P6_3/mmc) and white Sn (space group I4_1/amd; vdW-DF3-opt2 puts this form 13 meV per atom lower than grey Sn).", "Magnetism: no moments. No lower state came from starting with parallel spins.", "Band gap (vdW-DF3-opt2): none, so it is a metal. The density of states at the Fermi level, averaged over about 0.1 eV, is 0.41 per eV per atom."]}, "run_times": {"this_calculation": ["VASP, vdW-DF3-opt2 single point, 5 runs (20 atoms): from 84 s (4×4×4 k-mesh, light settings) to 3.0 min (5×5×5 k-mesh) on 32 vCPUs, summing to 11 min.", "The learned potential PET-OMat, finite-difference Hessian to precondition DFT's relaxation (20 atoms): 8 s on 4 vCPUs (Intel Xeon).", "VASP, vdW-DF3-opt2 relaxation (20 atoms, 3×3×3 k-mesh, 3 steps): 3.7 min on 32 vCPUs (AMD EPYC).", "VASP, vdW-DF3-opt2 single point with band energies (20 atoms, 5×5×5 k-mesh, bands at 32 k-points): 7.8 min on 32 vCPUs (AMD EPYC).", "Together these used 12 vCPU-hours."]}}